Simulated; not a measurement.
{"formula": "Li5V2N5", "space_group": "C2/m", "property": "refractive index and optical absorption", "method": {"name": "r²SCAN by independent particles, moved to HSE06's gap, without excitons, local fields, phonons or spin–orbit coupling", "program": "dft", "known_error": "In our tests on 54 crystals with direct gaps over 1.2 eV, it missed the refractive index measured below the gap by 3% on average, while Abbe numbers were about a quarter too high, and absorption near the edge was often only half the measured."}, "notes": ["The onsets share the error of HSE06's gap. In our tests on 150 semiconductors to which it gave 1 to 4 eV, HSE06 missed the measured gap by 0.3 eV on average, and was up to about 1 eV too narrow in ionic ones.", "Coordinates of k are in the reciprocal axes of the conventional cell.", "The remaining notes are on the crystal's structure and ground state.", "The gap in r²SCAN is typically 20 to 30% too narrow, by our tests."], "structure": {"cell": {"a": 9.901, "b": 3.042, "c": 8.229, "beta": 108.44}, "sites": [["Li", "2a", 0, 0, 0], ["Li", "4i", 0.1579, 0, 0.5648], ["Li", "4i", 0.2436, 0, 0.8814], ["V", "4i", 0.46, 0, 0.7057], ["N", "2d", 0, 0.5, 0.5], ["N", "4i", 0.149, 0, 0.2983], ["N", "4i", 0.3951, 0, 0.1176]], "relaxed_in": "r²SCAN", "starting_structure": "a calculated one from the Alexandria database"}, "values": {"refractive_index_at_long_wavelengths": 2.62, "electronic_permittivity": 6.86, "refractive_index_at_589_nm": 2.89, "refractive_index_at_589_nm_by_polarisation": {"along a": 2.6, "along b": 2.94, "perpendicular to the ab plane": 3.11}, "birefringence_at_long_wavelengths": 0.385, "birefringence_at_589_nm": 0.517, "abbe_number": null, "onset_of_direct_absorption_at_1_per_μm_eV": 2.73, "onset_above_band_gap_eV": 0.4, "onset_of_direct_absorption_at_10_per_μm_eV": 2.94, "direct_absorption_at_589_nm_per_μm": 0, "efficiency_of_an_ideal_solar_cell_0.5_μm_thick_by_direct_absorption_percent": 6.7}, "ground_state": {"method": "r²SCAN", "program": "dft", "energy_above_hull_meV_per_atom": 45, "magnetic_order": "none"}, "notes_on_the_results": {"notes": ["Every transition is moved up by 0.71 eV, which makes the least direct gap 2.73 eV, as in HSE06. The band gap in HSE06 is 2.34 eV, and without phonons nothing is absorbed between the two.", "The transition across r²SCAN's least direct gap, at a point near k = (0.76, 0.39, 0.04), is weak: its Kane energy 2|p|²/m is 0.28 eV, as a mean over polarisations. The first transition at that point whose mean Kane energy is 1 eV or more lies 2.40 eV higher.", "Some polarisation reaches 1 per μm at 2.73 eV, and at 2.89 eV all of them do, a spread of 0.16 eV. The first polarisation lies at 34° from c and the last at 47° from a, 85° apart.", "Up to 10 eV, the mean ε₂, smoothed by 0.1 eV, has peaks of 10 at 3.8 eV, 8.4 at 5.0 eV, 6.8 at 6.5 eV and 3.7 at 9.7 eV.", "The mean index rises by 0.3071 from 656 to 486 nm, for an Abbe number of 6.2, which doesn't count, since the crystal absorbs at or near those wavelengths.", "Sunlight (AM1.5G) offers 8.4 mA/cm² above the band gap of 2.34 eV, of which a film 500 nm thick on a mirror, with no reflection at its front, absorbs 3.6 by direct transitions. With only the radiative loss of a perfect absorber with that gap, a film's efficiency would be 6.7%. With so indirect a gap a real film also absorbs with a phonon's help, as silicon does, and could be far more efficient."]}, "run_times": {"this_property": ["HSE06 single point with band energies (12 atoms, 108 k-points, bands at 9 k-points): 19 s on 16 vCPUs (Intel Xeon).", "r²SCAN single point with independent-particle optics (12 atoms, 162 k-points, 73 bands, k·p interpolation between the k-points): 33 s on 4 vCPUs (AMD EPYC).", "r²SCAN single point with independent-particle optics (12 atoms, 162 k-points, 1 k-point for the optics, 27 empty bands): 11 s on 4 vCPUs (AMD EPYC).", "Together these used 8.0 vCPU-minutes."]}}